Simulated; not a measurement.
{"formula": "Sr2CaTeO6", "space_group": "P2_1/c", "property": "lattice thermal conductivity", "of": {"temperature_K": 300}, "method": {"name": "the phonons' Boltzmann equation with three-phonon, four-phonon and isotope scattering, and wave-like tunnelling between branches, on forces from r²SCAN", "program": "The DFT code, phono3py 4.13 and FourPhonon 1.3, with our own scripts for the force constants", "known_error": "In our test of r²SCAN near 300 K on 44 crystals that are bonded in three dimensions, it lay typically 13% above single crystals' measured values and 50% above polycrystals', and one in ten was off by a factor of 2."}, "notes": ["The conductivity is a mean over directions, for the perfect lattice as it is at 0 K, whether or not that survives to this temperature.", "The force constants were fitted to the forces in 70 randomly displaced supercells, with Born charges found by perturbation theory with r²SCAN.", "The strongest bonds set the cubic forces' share, which says little of a loosely held atom.", "The carriers' medians are weighted by the heat that each mode carries, and that of the free path needn't be the product of the other two. These medians follow whichever modes still carry the heat, so more scattering can raise them.", "Branches are counted from the lowest at each wavevector.", "The phonons' mesh has 405 wavevectors, and a listed mode's share of the heat is that of all its equivalent wavevectors together. The modes nearest Γ also stand for the longer waves that the mesh misses, so their shares, and those of the lowest frequencies, depend on the mesh.", "Tunnelling between branches is in the conductivity, and is left out of the shares of the heat and of the medians.", "The grains' walls are taken to scatter every phonon. The values by axis within one grain have the bulk crystal's tunnelling.", "Wavevectors q are in the reciprocal axes of the conventional cell.", "The values leave out spin–orbit coupling.", "The remaining notes are on the crystal's structure and ground state.", "The gap in r²SCAN is typically 20 to 30% too narrow, by our tests."], "values": {"conductivity_W_per_m_K": 2.7, "conductivity_by_axis_W_per_m_K": {"a": 2.6, "b": 2.5, "c": 2.8}, "principal_conductivities_W_per_m_K": [2.5, 2.6, 2.9], "isotopically_pure_conductivity_W_per_m_K": 2.7, "conductivity_in_100_nm_grains_W_per_m_K": 2.0, "conductivity_by_axis_within_one_100_nm_grain_W_per_m_K": {"a": 1.9, "b": 1.9, "c": 2.1}, "frequency_below_which_heat_is_carried_in_100_nm_grains_cm-1": {"50%": 63, "90%": 175}, "percent_of_heat_by_the_lowest_three_branches_in_100_nm_grains": 71, "lattice_thermal_diffusivity_mm2_per_s": 1.1, "isochoric_heat_capacity_MJ_per_m3_K": 2.35, "heat_carriers": {"median_free_path_nm": 27, "median_speed_km_per_s": 3.2, "median_lifetime_ps": 8.9, "percent_of_heat_capacity_that_carries_half_the_heat": 0.41}, "frequency_below_which_heat_is_carried_cm-1": {"50%": 57, "90%": 148}, "percent_of_heat_by_frequency_cm-1": {"0 to 50": 40, "50 to 100": 44, "100 to 150": 7, "150 to 200": 3, "200 to 250": 0, "250 to 300": 2, "over 300": 4}, "percent_of_heat_by_branch": {"1": 23, "2": 25, "3": 30, "4": 2, "5": 2, "6": 1, "7 to 60": 16}, "modes_that_carry_the_most_heat": [{"branch": 3, "at": "q = (1/9, 1/9, −1/5)", "equivalent_wavevectors": 4, "frequency_cm-1": 59, "speed_km_per_s": 5.6, "lifetime_ps": 14, "percent_of_heat": 4.0}, {"branch": 3, "at": "q = (0, 0, 1/5)", "equivalent_wavevectors": 2, "frequency_cm-1": 52, "speed_km_per_s": 6.0, "lifetime_ps": 17, "percent_of_heat": 3.6}, {"branch": 3, "at": "q = (1/9, 1/9, 0)", "equivalent_wavevectors": 4, "frequency_cm-1": 63, "speed_km_per_s": 5.7, "lifetime_ps": 11, "percent_of_heat": 3.4}, {"branch": 3, "at": "q = (0, 1/9, 1/5)", "equivalent_wavevectors": 4, "frequency_cm-1": 63, "speed_km_per_s": 5.6, "lifetime_ps": 10, "percent_of_heat": 3.2}, {"branch": 3, "at": "q = (0, 1/9, 0)", "equivalent_wavevectors": 2, "frequency_cm-1": 37, "speed_km_per_s": 5.5, "lifetime_ps": 20, "percent_of_heat": 3.1}, {"branch": 3, "at": "q = (1/9, 0, 0)", "equivalent_wavevectors": 2, "frequency_cm-1": 47, "speed_km_per_s": 5.8, "lifetime_ps": 15, "percent_of_heat": 3.0}, {"branch": 3, "at": "q = (1/9, 0, −1/5)", "equivalent_wavevectors": 2, "frequency_cm-1": 46, "speed_km_per_s": 6.1, "lifetime_ps": 12, "percent_of_heat": 2.6}, {"branch": 2, "at": "q = (0, 1/9, 0)", "equivalent_wavevectors": 2, "frequency_cm-1": 24, "speed_km_per_s": 3.7, "lifetime_ps": 32, "percent_of_heat": 2.2}], "heat_capacity_weighted_anharmonic_linewidth_percent_of_frequency": 2.5, "cubic_forces_at_classical_thermal_displacements_percent_of_harmonic": 14, "four_phonon_percent_of_heat_carrying_phonons_scattering": 12, "tunnelling_percent_of_conductivity": 11}, "structure": {"cell": {"a": 5.795, "b": 5.858, "c": 10.037, "beta": 125.04}, "sites": [["Sr", "4e", 0.258, 0.0362, 0.7499], ["Ca", "2a", 0, 0, 0], ["Te", "2d", 0.5, 0, 0.5], ["O", "4e", 0.1958, 0.0226, 0.2723], ["O", "4e", 0.273, 0.6927, 0.0379], ["O", "4e", 0.3551, 0.2342, 0.0435]], "relaxed_in": "r²SCAN", "starting_structure": "a measured one from the Crystallography Open Database"}, "ground_state": {"method": "r²SCAN", "program": "dft", "energy_above_hull_meV_per_atom": 0, "magnetic_order": "none"}, "notes_on_the_results": {"notes": ["The direction of the lowest principal value lies along b.", "The conductivity would be 15% higher without four-phonon scattering, and 1% lower in the relaxation-time approximation.", "Our own correction for the longest sound waves, which phono3py's mesh samples poorly, gives 16% of the conductivity.", "Tunnelling isn't calculated again for the mean values without four-phonon scattering, with one isotope of each element and in grains, but is held at 0.30 W/(m K).", "By the fitted force constants, the lowest optical mode at Γ is 90 cm⁻¹, with 68% of its kinetic energy on Sr, 18% on Te and 13% on O; and the lowest mode of the waves that double the cell, at q = (0, 0, 1/2), is 63 cm⁻¹, moving the atoms mostly along a, with 48% of its kinetic energy on Sr, 23% on Te and 21% on O.", "A separate calculation of its harmonic spectrum, by frozen waves, found no imaginary mode at its own wavevectors."]}, "run_times": {"this_property": ["Drawing of randomly displaced supercells: 2 s on 4 vCPUs (Intel Xeon).", "r²SCAN single point, 70 runs: from 8 s (60 atoms, 6 k-points) to 31 s (100 atoms, 9 k-points) on 16 vCPUs (AMD EPYC), summing to 17 min.", "r²SCAN single point, 4 runs: from 16 s (60 atoms, 4 k-points) to 20 s (80 atoms, 2 k-points) on 4 vCPUs (AMD EPYC), summing to 71 s.", "r²SCAN DFPT permittivity and Born charges with their ground state (20 atoms, 36 k-points, further k-points of its own for the field's response): 15 s on 16 vCPUs (AMD EPYC).", "phono3py and FourPhonon, phonon Boltzmann transport with three-phonon scattering and randomly sampled four-phonon processes, after a fit of force constants to given forces (20 atoms, 405 three-phonon q-points): 6.8 min on 16 vCPUs (AMD EPYC).", "Together these used 6.5 vCPU-hours."]}}